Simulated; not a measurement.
{"formula": "C2H8Br3CuNO", "space_group": "P-1", "property": "magnetic ground state among collinear orders", "method": {"name": "r²SCAN+rVV10", "program": "dft", "known_error": "On insulators without a U in our tests, it told rightly whether a magnet has a net moment or is an antiferromagnet in 124 of 135, missed measured ordered moments by 0.4 μB on average, and gave an order to 9 of 22 that really have none. Its competing phases and elements may have used one too. Put on one zero, their energies agreed within 0.13 meV per atom in nine of ten, but about one magnetic run in fifty ended in another state."}, "notes": ["The moments are spins alone, and a site's is that within a sphere whose radius is about 0.4 of its atom's shortest bond.", "A label such as Br2 counts that element's sites, in the structure's order.", "r²SCAN binds monovalent Cu in halides too weakly against divalent Cu and the metal, by 0.3 to 0.5 eV for each Cu atom in our tests against measurement. So it makes the real CuCl, CuBr and CuI unstable, and halides with less Cu too stable.", "Without a U, the gap in r²SCAN+rVV10 of a compound with moments on an open d shell can be several times too narrow."], "caution": "Some of these results are doubtful; see the notes after them.", "values": {"magnetic_order": "antiferromagnetic", "kind_of_order_is_decided_in_this_method": true, "net_moment_μB_per_formula_unit": 0.0, "site_moments_μB": {"Cu": [0.5, -0.5], "Br2": [0.07, -0.07], "Br3": [0.07, -0.07]}, "list_of_orders": [{"order": "the ground state's order (spins opposed in all of the Cu–Cu pairs at 3.63 Å, none at 3.70 Å, none at 7.36 Å and all at 7.78 Å)", "energy_meV_per_magnetic_atom": -4.8}, {"order": "spins opposed in all of the Cu–Cu pairs at 3.63 Å, none at 3.70 Å, none at 7.36 Å and none at 7.78 Å", "energy_meV_per_magnetic_atom": -4.7}, {"order": "spins opposed in all of the Cu–Cu pairs at 3.63 Å, all at 3.70 Å, none at 7.36 Å and all at 7.78 Å", "energy_meV_per_magnetic_atom": -4.7}, {"order": "spins opposed in all of the Cu–Cu pairs at 3.63 Å, all at 3.70 Å, none at 7.36 Å and none at 7.78 Å", "energy_meV_per_magnetic_atom": -4.7}, {"order": "parallel spins", "energy_meV_per_magnetic_atom": 0}]}, "structure": {"cell": {"a": 6.387, "b": 8.044, "c": 8.728, "alpha": 67.7, "beta": 79.31, "gamma": 78.27}, "sites": [["N", "2i", 0.2257, 0.2517, 0.4934], ["H", "2i", 0.0557, 0.3572, 0.2072], ["H", "2i", 0.1072, 0.3211, 0.5538], ["H", "2i", 0.1337, 0.3703, 0.7833], ["H", "2i", 0.1648, 0.1483, 0.4828], ["H", "2i", 0.2086, 0.5367, 0.0912], ["H", "2i", 0.3487, 0.1929, 0.5674], ["H", "2i", 0.3808, 0.4761, 0.3472], ["H", "2i", 0.4383, 0.2926, 0.2724], ["Cu", "2i", 0.239, 0.9283, 0.1096], ["C", "2i", 0.1361, 0.4609, 0.216], ["C", "2i", 0.3117, 0.3739, 0.3271], ["O", "2i", 0.0144, 0.4202, 0.7158], ["Br", "2i", 0.1282, 0.9114, 0.8604], ["Br", "2i", 0.2789, 0.874, 0.3949], ["Br", "2i", 0.4185, 0.2493, 0.9419]], "relaxed_in": "r²SCAN+rVV10", "starting_structure": "a calculated one from the Materials Project"}, "ground_state": {"method": "r²SCAN+rVV10", "program": "dft", "energy_above_hull_meV_per_atom": 91}, "notes_on_the_results": {"notes": ["By their coarse meshes of k-points, the list's energies can be several meV off.", "Spins are opposed in all of the Cu–Cu pairs at 3.66 Å and in none at 3.69 Å. The spins form alternating (1 −1 1) layers, 3.7 Å apart.", "This is the lowest state found from 17 collinear starts. The list's distances and energies, per Cu, are from rougher runs with fewer k-points, on the structure relaxed from parallel spins. With the two compared states relaxed and with the full k-points, this state lies 5.6 meV per Cu below parallel spins. The list leaves out further states, from −4.1 up."]}}